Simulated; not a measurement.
{"formula": "CaMnGe3", "space_group": "P6_3/mmc", "property": "optical response and colour of a metal", "method": {"name": "r²SCAN", "program": "dft", "known_error": "In our tests on 21 metals, its reflectance near 633 nm missed the measured one by 4 percentage points in the median, but by 19 to 28 in copper, TiN and AuAl₂, and in an earlier test by 38 in VN."}, "notes": ["The spectrum is that of independent particles, without local fields or spin–orbit coupling. The free electrons' damping isn't calculated, but taken as 0.1 eV. The transitions between bands are smeared by 0.1 eV, and their lifetimes, which would smooth peaks and dips, are left out.", "A reflectance is a flat surface's at normal incidence, and the colour is that of its mirror reflection in daylight. They and ε are means over polarisations. The film is free-standing and has that mean ε, and the sunlight is AM1.5G. The sphere is far smaller than the wavelength, and a value for a range is a mean over photon energy. The dip is the lowest clear local minimum from 390 to 750 nm, and its place is only rough.", "These are the figures of the magnetic order that is given, and can change much with that order. The plasma energy and colour can be far off if the moments are false.", "The lowest plasmon is taken as the first energy at which ε₁ rises through zero with an ε₂ under 2, or under 5 if that zero is sharp. The strongest peak of energy loss can lie far higher. Over 8 eV ε₁ often grazes zero, so the plasmon can be many eV wide, and another zero could have counted. Its energy hasn't been tested against measurement.", "The remaining notes are on the crystal's structure and ground state.", "r²SCAN can give a metal moments that are too large, or that the real one lacks, and can choose the wrong order."], "values": {"unscreened_plasma_energy_of_free_electrons_eV": 3.05, "least_unscreened_plasma_energy_over_polarisations_eV": 2.92, "polarisation_of_plasmon_and_onset": "along c", "lowest_plasmon_eV": 16.46, "interband_onset_eV": null, "reflectance_percent": {"450 nm": 53, "550 nm": 55, "633 nm": 55, "650 nm": 55}, "permittivity_at_633_nm": {"ε1": 7.3, "ε2": 27}, "dip_in_reflectance": {"wavelength_nm": 420, "reflectance_percent": 51}, "interband_ε2": {"0.5 eV": 13, "0.75 eV": 16, "1 eV": 24, "1.25 eV": 33, "1.5 eV": 31, "2 eV": 26, "3 eV": 19, "5 eV": 7.8}, "colour_CIELAB": {"L*": 79, "a*": -2, "b*": 2, "C*": 3}, "sunlight_absorbed_by_an_opaque_piece_percent": 45, "daylight_through_a_10_nm_film_percent": 17, "width_of_hyperbolic_range_eV": 0.0, "absorption_of_a_small_sphere_in_water_um2_per_um3": {"400 to 700 nm": 11, "700 to 1350 nm": 3.4}, "mean_interband_ε2_from_800_to_2500_nm": 24}, "structure": {"cell": {"a": 6.088, "c": 5.796}, "sites": [["Ca", "2c", "1/3", "2/3", 0.25], ["Mn", "2a", 0, 0, 0], ["Ge", "6h", 0.8055, 0.611, 0.25]], "relaxed_in": "r²SCAN", "starting_structure": "a calculated one from the Alexandria database"}, "ground_state": {"method": "r²SCAN", "program": "dft", "energy_above_hull_meV_per_atom": 85, "magnetic_order": "ferromagnetic"}, "notes_on_the_results": {"notes": ["The free electrons' plasma energy is 3.05 eV (2.9 across c and 3.3 along c). The plasmon is given for light polarised along c, where the crystal conducts best. That polarisation's ε₁ first rises through zero at 0.65 eV, but with an ε₂ of 14 that is too damped to count as a plasmon. The lowest zero that is sharp, or has little loss, is the plasmon at 16.46 eV.", "Up to 8 eV, the mean ε₂ of the transitions between bands has a local peak of 35 at 1.4 eV. For light polarised along c, the ε₂ of the transitions between bands is already over 1 at 0.3 eV, the lowest energy that is looked at, so no onset is given. A clear window, in which it stays under 1 just above the plasmon, is looked for only where the plasmon lies under 5 eV.", "At 633 nm, depending on the polarisation, it reflects 56% across c and 51% along c, a contrast of 5 points.", "The absorption of a small sphere of it in water has no strong, clear peak between 0.5 and 5 eV, but rises to 67 μm² per μm³ by 5 eV. The sphere's plasmon needs ε₁ near −3.5 and a small ε₂.", "From 3.06 eV to 3.33 eV, ε₁ is negative for one polarisation and positive for another, and that is the widest of several such stretches. But to count as hyperbolic it has to be larger in size than ε₂ in both, and no such range is 0.05 eV wide. Within that stretch it comes nearest at 3.17 eV, where ε is −1.7 + 21i across c and 1.2 + 16i along c."]}, "run_times": {"this_property": ["r²SCAN single point with independent-particle optics (10 atoms, 576 k-points, 146 bands, k·p interpolation between the k-points, spin-polarised): 2.5 min on 4 vCPUs (AMD EPYC)."]}}